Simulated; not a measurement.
{"formula": "BaBiO2(NO3)", "space_group": "Cm", "property": "spin–orbit splittings at the band edges", "method": {"name": "r²SCAN with spin–orbit coupling", "program": "dft", "known_error": "In our tests on 11 semiconductors with no atom heavier than tellurium, r²SCAN's split-off energies were typically 5% under the measured ones (in Carrier and Wei, arXiv:cond-mat/0403409), while its gaps are usually too narrow, and its spin splittings have had only one test against measurement (Sakano et al., arXiv:1205.3005)."}, "notes": ["The bands, and so the gap, were made self-consistent with spin–orbit coupling, with no atom moved.", "Coordinates of k are in the reciprocal axes of the conventional cell."], "structure": {"cell": {"a": 5.741, "b": 15.434, "c": 6.007, "beta": 90.62}, "sites": [["Ba", "4b", 0, 0.1521, 0], ["Bi", "4b", -0.0065, 0.3138, 0.4985], ["N", "2a", 0.4594, 0, 0.0297], ["N", "2a", 0.9763, 0, 0.5332], ["O", "2a", 0.0717, 0, 0.7238], ["O", "2a", 0.2788, 0, 0.1454], ["O", "4b", 0.0472, 0.4293, 0.972], ["O", "4b", 0.2421, 0.2496, 0.7216], ["O", "4b", 0.2443, 0.2515, 0.2758], ["O", "4b", 0.4291, 0.4295, 0.4418]], "relaxed_in": "r²SCAN", "starting_structure": "a calculated one from the Alexandria database"}, "values": {"r²SCAN_gap_without_the_coupling_eV": 2.46, "r²SCAN_gap_with_the_coupling_eV": 2.48, "valence_top_at": "zone-boundary point k = (0, 0, 0.5)", "conduction_bottom_at": "near k = (0, 0, 0.04)", "valence_spin_splitting_meV": 0, "valence_spin_splitting_coefficient_α_eV_Å": "under 0.05", "conduction_spin_splitting_meV": 4, "conduction_spin_splitting_coefficient_α_eV_Å": 0.07}, "ground_state": {"method": "r²SCAN", "program": "dft", "energy_above_hull_meV_per_atom": 0, "magnetic_order": "none"}, "notes_on_the_results": {"notes": ["Without the coupling, neither edge is a threefold level that lies clear of the other bands, so no split-off energy is given.", "Spins at the valence edge: the band's two branches lie within 1 meV of each other. Near the zone-boundary point k = (0, 0, 0.5) they have no splitting that is linear in k, or one with a coefficient under 0.05 eV Å. The fit gives about 0.006, which is too small to be resolved here.", "Spins at the conduction edge: the band's two branches lie 3.6 meV apart. The edge lies 0.044 Å⁻¹ from Γ, where time reversal makes them meet, and under 1 meV lower than the band there. Near Γ they part by 2αk, with a linear coefficient α of 0.07 eV Å roughly across [2 0 −3] and next to nothing along it. The spins turn the opposite way to k as k goes round the point, in Dresselhaus's pattern. Their component along any one axis makes up at most 55% of their squared length, with each direction of k weighted by its splitting squared. Rashba's pattern makes up 7% of the spins' squared length, with the same weights.", "The remaining notes are on the crystal's structure and ground state.", "Without spin–orbit coupling, a wide gap in r²SCAN of an oxide of Bi is typically within about 10% of the measured edge of absorption."]}, "run_times": {"this_property": ["r²SCAN+SOC single point with band energies (16 atoms, 36 k-points, with a search for the band edges over many further k-points): 47 s on 16 vCPUs (AMD EPYC)."]}}